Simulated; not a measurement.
{"series": "added F, on Si(111), with one F on each top Si atom", "what_changes": "the coverage", "about": "These values are gathered from the members' own records, and the series may have further members that aren't given here. A pair of members is compared in the methods that have both. The methods disagree on it if two put it in opposite orders, each by more than any stated margin, and it's otherwise too close to tell if one is within that margin. Signs are counted likewise. A percentage is null where the mean size is within the margin. Agreement between methods doesn't show that they're right.", "quantities": [{"quantity": "the mean energy of 1/2 F₂(g) → F(surface), in eV", "methods_and_checks": ["r²SCAN+rVV10, on the lowest structures that a search on learned potentials and DFT's relaxations found. A mean or a change counts from the starting surface. RPBE, rev-vdW-DF2 and HSE06 are single points on the r²SCAN+rVV10 structures and lattice, and of those only rev-vdW-DF2 has dispersion. The cell keeps the untreated lattice, so a modified layer can be strained. Energies have no zero-point, thermal or spin–orbit terms, and none is a barrier. Against measurements, r²SCAN+rVV10 overbound atoms on metals by a mean 12% of their bonds (28% for halogens), where RPBE erred by 5%, and its shifts of levels were off by 38%. Both missed our marks. No binding energy was checked on a semiconductor."], "members": [{"member": "1.7 per nm², or 2/9 for each (1×1) cell of the unreconstructed face", "note": "Back bonds broken in the cell: 2. Added atoms that lie beneath a neighbour: 0. New bonds among the surface's own atoms: 1 Si–Si.", "r²SCAN+rVV10": -3.43, "RPBE": -2.84, "rev-vdW-DF2": -3.21, "HSE06": -3.18}, {"member": "3.5 per nm², or 4/9 for each (1×1) cell of the unreconstructed face", "note": "Back bonds broken in the cell: 7. Added atoms that lie beneath a neighbour: 0. Atoms other than H, N, O, S and halogens that lie over 1.2 Å from the starting places that they best match: 5 Si (up to 3.9 Å; 1 lifted by over 1.5 Å, and at most 2.3). New bonds among the surface's own atoms: 5 Si–Si.", "r²SCAN+rVV10": -3.83, "RPBE": -3.38, "rev-vdW-DF2": -3.62, "HSE06": -3.65}, {"member": "5.2 per nm², or 2/3 for each (1×1) cell of the unreconstructed face", "note": "Back bonds broken in the cell: 7. Added atoms that lie beneath a neighbour: 0. Atoms other than H, N, O, S and halogens that lie over 1.2 Å from the starting places that they best match: 4 Si (up to 4.0 Å; 1 lifted by over 1.5 Å, and at most 2.3). New bonds among the surface's own atoms: 4 Si–Si.", "r²SCAN+rVV10": -3.92, "RPBE": -3.43, "rev-vdW-DF2": -3.71, "HSE06": -3.74}, {"member": "6.9 per nm², or 8/9 for each (1×1) cell of the unreconstructed face", "note": "Back bonds broken in the cell: 7. Added atoms that lie beneath a neighbour: 0. Atoms other than H, N, O, S and halogens that lie over 1.2 Å from the starting places that they best match: 3 Si (up to 4.6 Å; 2 lifted by over 1.5 Å, and at most 2.3). New bonds among the surface's own atoms: 3 Si–Si.", "r²SCAN+rVV10": -3.96, "RPBE": -3.43, "rev-vdW-DF2": -3.73, "HSE06": -3.77}, {"member": "10.4 per nm², or 4/3 for each (1×1) cell of the unreconstructed face", "note": "Back bonds broken in the cell: 14. Added atoms that lie beneath a neighbour: 0. Atoms other than H, N, O, S and halogens that lie over 1.2 Å from the starting places that they best match: 9 Si (up to 4.7 Å; 4 lifted by over 1.5 Å, and at most 2.3). With so many moved, another matching of the atoms could give far fewer broken and new bonds. New bonds among the surface's own atoms: 8 Si–Si.", "r²SCAN+rVV10": -4.09, "RPBE": -3.58, "rev-vdW-DF2": -3.84, "HSE06": -3.92}], "agreement": {"margin": 0.03, "all methods": {"on_each_member's_sign": {"agree": 5, "disagree": 0}, "on_each_pair's_order": {"agree": 9, "disagree": 0, "too_close_to_tell": 1}}, "RPBE against r²SCAN+rVV10": {"on_each_member's_sign": {"agree": 5, "disagree": 0}, "on_each_pair's_order": {"agree": 9, "disagree": 0, "too_close_to_tell": 1}, "mean_difference": 0.514, "mean_absolute_difference_as_percent_of_the_mean_size": 13.4, "mean_absolute_difference_in_changes_between_members_as_percent_of_their_mean_size": 22.1}, "rev-vdW-DF2 against r²SCAN+rVV10": {"on_each_member's_sign": {"agree": 5, "disagree": 0}, "on_each_pair's_order": {"agree": 9, "disagree": 0, "too_close_to_tell": 1}, "mean_difference": 0.224, "mean_absolute_difference_as_percent_of_the_mean_size": 5.8, "mean_absolute_difference_in_changes_between_members_as_percent_of_their_mean_size": 6.9}, "HSE06 against r²SCAN+rVV10": {"on_each_member's_sign": {"agree": 5, "disagree": 0}, "on_each_pair's_order": {"agree": 9, "disagree": 0, "too_close_to_tell": 1}, "mean_difference": 0.194, "mean_absolute_difference_as_percent_of_the_mean_size": 5.0, "mean_absolute_difference_in_changes_between_members_as_percent_of_their_mean_size": 11.7}}}, {"quantity": "the rise of the vacuum level over the slab's inside, in eV", "methods_and_checks": ["r²SCAN+rVV10, on the lowest structures that a search on learned potentials and DFT's relaxations found. A mean or a change counts from the starting surface. RPBE, rev-vdW-DF2 and HSE06 are single points on the r²SCAN+rVV10 structures and lattice, and of those only rev-vdW-DF2 has dispersion. The cell keeps the untreated lattice, so a modified layer can be strained. Energies have no zero-point, thermal or spin–orbit terms, and none is a barrier. Against measurements, r²SCAN+rVV10 overbound atoms on metals by a mean 12% of their bonds (28% for halogens), where RPBE erred by 5%, and its shifts of levels were off by 38%. Both missed our marks. No binding energy was checked on a semiconductor. A rebuilt layer's shift of levels depends on the structure that its search ended in, which all the methods share. In 76 such layers a second search moved it by a mean 22% (0.24 eV) in r²SCAN+rVV10, and by up to 2 eV, with a change of sign. It moved 78 plain overlayers' shifts by a mean 4%, and seven of those by 0.05 to 0.5 eV."], "members": [{"member": "1.7 per nm², or 2/9 for each (1×1) cell of the unreconstructed face", "r²SCAN+rVV10": -0.02, "RPBE": -0.02, "rev-vdW-DF2": -0.02, "HSE06": 0.0}, {"member": "3.5 per nm², or 4/9 for each (1×1) cell of the unreconstructed face", "r²SCAN+rVV10": -0.29, "RPBE": -0.28, "rev-vdW-DF2": -0.28, "HSE06": -0.29}, {"member": "5.2 per nm², or 2/3 for each (1×1) cell of the unreconstructed face", "r²SCAN+rVV10": -0.24, "RPBE": -0.23, "rev-vdW-DF2": -0.22, "HSE06": -0.23}, {"member": "6.9 per nm², or 8/9 for each (1×1) cell of the unreconstructed face", "r²SCAN+rVV10": -0.13, "RPBE": -0.13, "rev-vdW-DF2": -0.12, "HSE06": -0.11}, {"member": "10.4 per nm², or 4/3 for each (1×1) cell of the unreconstructed face", "r²SCAN+rVV10": -0.33, "RPBE": -0.32, "rev-vdW-DF2": -0.31, "HSE06": -0.32}], "agreement": {"margin": 0.03, "all methods": {"on_each_member's_sign": {"agree": 4, "disagree": 0, "too_close_to_tell": 1}, "on_each_pair's_order": {"agree": 9, "disagree": 0, "too_close_to_tell": 1}}, "RPBE against r²SCAN+rVV10": {"on_each_member's_sign": {"agree": 4, "disagree": 0, "too_close_to_tell": 1}, "on_each_pair's_order": {"agree": 10, "disagree": 0}, "mean_difference": 0.006, "mean_absolute_difference_as_percent_of_the_mean_size": 3.0, "mean_absolute_difference_in_changes_between_members_as_percent_of_their_mean_size": 3.8}, "rev-vdW-DF2 against r²SCAN+rVV10": {"on_each_member's_sign": {"agree": 4, "disagree": 0, "too_close_to_tell": 1}, "on_each_pair's_order": {"agree": 9, "disagree": 0, "too_close_to_tell": 1}, "mean_difference": 0.012, "mean_absolute_difference_as_percent_of_the_mean_size": 5.9, "mean_absolute_difference_in_changes_between_members_as_percent_of_their_mean_size": 6.4}, "HSE06 against r²SCAN+rVV10": {"on_each_member's_sign": {"agree": 4, "disagree": 0, "too_close_to_tell": 1}, "on_each_pair's_order": {"agree": 9, "disagree": 0, "too_close_to_tell": 1}, "mean_difference": 0.012, "mean_absolute_difference_as_percent_of_the_mean_size": 5.9, "mean_absolute_difference_in_changes_between_members_as_percent_of_their_mean_size": 6.4}}}, {"quantity": "the energy to take off SiF₂(g), in eV", "methods_and_checks": ["r²SCAN+rVV10. Each value is one local removal from the lowest structure that a search found, with ligands from within 5 Å. What stays behind was only relaxed, so a value is an upper bound, and can jump by several eV between members with the atom that was within reach and how well its hole heals. All the methods share those structures, so their agreement doesn't make such a jump a trend in etching. None has been checked against a measurement. RPBE, rev-vdW-DF2 and HSE06 are single points on the r²SCAN+rVV10 structures and lattice, and of those only rev-vdW-DF2 has dispersion. The cell keeps the untreated lattice, so a modified layer can be strained. Energies have no zero-point, thermal or spin–orbit terms, and none is a barrier."], "members": [{"member": "1.7 per nm², or 2/9 for each (1×1) cell of the unreconstructed face", "note": "Bonds cut: 2 Si–Si. It had 2 of its 2 ligands already.", "r²SCAN+rVV10": 2.77, "RPBE": 1.39, "rev-vdW-DF2": 2.11, "HSE06": 2.28}, {"member": "3.5 per nm², or 4/9 for each (1×1) cell of the unreconstructed face", "note": "Bonds cut: 1 Si–Si and 1 Si–F. It had 2 of its 2 ligands already. With the rest in its lowest known form it would be 2.21 eV in r²SCAN+rVV10.", "r²SCAN+rVV10": 2.36, "RPBE": 1.5, "rev-vdW-DF2": 1.91, "HSE06": 1.95}, {"member": "5.2 per nm², or 2/3 for each (1×1) cell of the unreconstructed face", "note": "Bonds cut: 1 Si–Si and 1 Si–F. It had 2 of its 2 ligands already.", "r²SCAN+rVV10": 2.37, "RPBE": 1.53, "rev-vdW-DF2": 1.92, "HSE06": 1.95}, {"member": "6.9 per nm², or 8/9 for each (1×1) cell of the unreconstructed face", "note": "Bonds cut: 1 Si–Si and 1 Si–F. It had 2 of its 2 ligands already.", "r²SCAN+rVV10": 2.24, "RPBE": 1.02, "rev-vdW-DF2": 1.74, "HSE06": 1.67}, {"member": "10.4 per nm², or 4/3 for each (1×1) cell of the unreconstructed face", "note": "Bonds cut: 1 Si–Si and 1 Si–F. It had 2 of its 2 ligands already.", "r²SCAN+rVV10": 1.96, "RPBE": 0.36, "rev-vdW-DF2": 1.36, "HSE06": 1.23}], "agreement": {"margin": 0.03, "all methods": {"on_each_member's_sign": {"agree": 5, "disagree": 0}, "on_each_pair's_order": {"agree": 7, "disagree": 2, "too_close_to_tell": 1}}, "RPBE against r²SCAN+rVV10": {"on_each_member's_sign": {"agree": 5, "disagree": 0}, "on_each_pair's_order": {"agree": 7, "disagree": 2, "too_close_to_tell": 1}, "mean_difference": -1.18, "mean_absolute_difference_as_percent_of_the_mean_size": 50.4, "mean_absolute_difference_in_changes_between_members_as_percent_of_their_mean_size": 116.6}, "rev-vdW-DF2 against r²SCAN+rVV10": {"on_each_member's_sign": {"agree": 5, "disagree": 0}, "on_each_pair's_order": {"agree": 9, "disagree": 0, "too_close_to_tell": 1}, "mean_difference": -0.532, "mean_absolute_difference_as_percent_of_the_mean_size": 22.7, "mean_absolute_difference_in_changes_between_members_as_percent_of_their_mean_size": 32.6}, "HSE06 against r²SCAN+rVV10": {"on_each_member's_sign": {"agree": 5, "disagree": 0}, "on_each_pair's_order": {"agree": 9, "disagree": 0, "too_close_to_tell": 1}, "mean_difference": -0.524, "mean_absolute_difference_as_percent_of_the_mean_size": 22.4, "mean_absolute_difference_in_changes_between_members_as_percent_of_their_mean_size": 45.1}}}, {"quantity": "the energy to take off SiF₄(g), in eV", "methods_and_checks": ["r²SCAN+rVV10. Each value is one local removal from the lowest structure that a search found, with ligands from within 5 Å. What stays behind was only relaxed, so a value is an upper bound, and can jump by several eV between members with the atom that was within reach and how well its hole heals. All the methods share those structures, so their agreement doesn't make such a jump a trend in etching. None has been checked against a measurement. RPBE, rev-vdW-DF2 and HSE06 are single points on the r²SCAN+rVV10 structures and lattice, and of those only rev-vdW-DF2 has dispersion. The cell keeps the untreated lattice, so a modified layer can be strained. Energies have no zero-point, thermal or spin–orbit terms, and none is a barrier."], "members": [{"member": "1.7 per nm², or 2/9 for each (1×1) cell of the unreconstructed face", "note": "Bonds cut: 3 Si–Si and 3 Si–F. It had 1 of its 4 ligands, and took 3 from other atoms. Its own record lists a doubt.", "r²SCAN+rVV10": 1.74, "RPBE": 0.48, "rev-vdW-DF2": 1.31, "HSE06": 1.41}, {"member": "3.5 per nm², or 4/9 for each (1×1) cell of the unreconstructed face", "note": "Bonds cut: 1 Si–Si and 1 Si–F. It had 3 of its 4 ligands, and took 1 from other atoms. With the rest in its lowest known form it would be 0.91 eV in r²SCAN+rVV10.", "r²SCAN+rVV10": 2.19, "RPBE": 1.16, "rev-vdW-DF2": 1.94, "HSE06": 1.73}, {"member": "5.2 per nm², or 2/3 for each (1×1) cell of the unreconstructed face", "note": "Bonds cut: 1 Si–Si and 1 Si–F. It had 3 of its 4 ligands, and took 1 from other atoms. With the rest in its lowest known form it would be 0.15 eV in r²SCAN+rVV10.", "r²SCAN+rVV10": 2.0, "RPBE": 0.63, "rev-vdW-DF2": 1.69, "HSE06": 1.41}, {"member": "6.9 per nm², or 8/9 for each (1×1) cell of the unreconstructed face", "note": "Bonds cut: 1 Si–Si and 1 Si–F. It had 3 of its 4 ligands, and took 1 from other atoms. With the rest in its lowest known form it would be 0.19 eV in r²SCAN+rVV10.", "r²SCAN+rVV10": 1.06, "RPBE": -0.47, "rev-vdW-DF2": 0.69, "HSE06": 0.39}, {"member": "10.4 per nm², or 4/3 for each (1×1) cell of the unreconstructed face", "note": "Bonds cut: 1 Si–Si and 1 Si–F. It had 3 of its 4 ligands, and took 1 from other atoms.", "r²SCAN+rVV10": 0.93, "RPBE": -0.55, "rev-vdW-DF2": 0.58, "HSE06": 0.19}], "agreement": {"margin": 0.03, "all methods": {"on_each_member's_sign": {"agree": 3, "disagree": 2}, "on_each_pair's_order": {"agree": 9, "disagree": 0, "too_close_to_tell": 1}}, "RPBE against r²SCAN+rVV10": {"on_each_member's_sign": {"agree": 3, "disagree": 2}, "on_each_pair's_order": {"agree": 10, "disagree": 0}, "mean_difference": -1.33, "mean_absolute_difference_as_percent_of_the_mean_size": 84.2, "mean_absolute_difference_in_changes_between_members_as_percent_of_their_mean_size": 35.3}, "rev-vdW-DF2 against r²SCAN+rVV10": {"on_each_member's_sign": {"agree": 5, "disagree": 0}, "on_each_pair's_order": {"agree": 10, "disagree": 0}, "mean_difference": -0.342, "mean_absolute_difference_as_percent_of_the_mean_size": 21.6, "mean_absolute_difference_in_changes_between_members_as_percent_of_their_mean_size": 12.1}, "HSE06 against r²SCAN+rVV10": {"on_each_member's_sign": {"agree": 5, "disagree": 0}, "on_each_pair's_order": {"agree": 9, "disagree": 0, "too_close_to_tell": 1}, "mean_difference": -0.558, "mean_absolute_difference_as_percent_of_the_mean_size": 35.2, "mean_absolute_difference_in_changes_between_members_as_percent_of_their_mean_size": 29.8}}}, {"quantity": "the energy to take off SiF₃(g), in eV", "methods_and_checks": ["r²SCAN+rVV10. Each value is one local removal from the lowest structure that a search found, with ligands from within 5 Å. What stays behind was only relaxed, so a value is an upper bound, and can jump by several eV between members with the atom that was within reach and how well its hole heals. All the methods share those structures, so their agreement doesn't make such a jump a trend in etching. None has been checked against a measurement. RPBE, rev-vdW-DF2 and HSE06 are single points on the r²SCAN+rVV10 structures and lattice, and of those only rev-vdW-DF2 has dispersion. The cell keeps the untreated lattice, so a modified layer can be strained. Energies have no zero-point, thermal or spin–orbit terms, and none is a barrier."], "members": [{"member": "3.5 per nm², or 4/9 for each (1×1) cell of the unreconstructed face", "note": "Bonds cut: 1 Si–Si. It had 3 of its 3 ligands already. With the rest in its lowest known form it would be 2.86 eV in r²SCAN+rVV10.", "r²SCAN+rVV10": 3.2, "RPBE": 2.54, "rev-vdW-DF2": 3.11, "HSE06": 2.93}, {"member": "5.2 per nm², or 2/3 for each (1×1) cell of the unreconstructed face", "note": "Bonds cut: 1 Si–Si. It had 3 of its 3 ligands already.", "r²SCAN+rVV10": 3.18, "RPBE": 2.56, "rev-vdW-DF2": 3.1, "HSE06": 2.93}, {"member": "6.9 per nm², or 8/9 for each (1×1) cell of the unreconstructed face", "note": "Bonds cut: 1 Si–Si. It had 3 of its 3 ligands already.", "r²SCAN+rVV10": 2.67, "RPBE": 1.49, "rev-vdW-DF2": 2.48, "HSE06": 2.18}, {"member": "10.4 per nm², or 4/3 for each (1×1) cell of the unreconstructed face", "note": "Bonds cut: 1 Si–Si. It had 3 of its 3 ligands already.", "r²SCAN+rVV10": 2.84, "RPBE": 1.41, "rev-vdW-DF2": 2.56, "HSE06": 2.24}], "agreement": {"margin": 0.03, "all methods": {"on_each_member's_sign": {"agree": 4, "disagree": 0}, "on_each_pair's_order": {"agree": 4, "disagree": 1, "too_close_to_tell": 1}}, "RPBE against r²SCAN+rVV10": {"on_each_member's_sign": {"agree": 4, "disagree": 0}, "on_each_pair's_order": {"agree": 4, "disagree": 1, "too_close_to_tell": 1}, "mean_difference": -0.973, "mean_absolute_difference_as_percent_of_the_mean_size": 32.7, "mean_absolute_difference_in_changes_between_members_as_percent_of_their_mean_size": 152.8}, "rev-vdW-DF2 against r²SCAN+rVV10": {"on_each_member's_sign": {"agree": 4, "disagree": 0}, "on_each_pair's_order": {"agree": 5, "disagree": 0, "too_close_to_tell": 1}, "mean_difference": -0.16, "mean_absolute_difference_as_percent_of_the_mean_size": 5.4, "mean_absolute_difference_in_changes_between_members_as_percent_of_their_mean_size": 36.3}, "HSE06 against r²SCAN+rVV10": {"on_each_member's_sign": {"agree": 4, "disagree": 0}, "on_each_pair's_order": {"agree": 5, "disagree": 0, "too_close_to_tell": 1}, "mean_difference": -0.402, "mean_absolute_difference_as_percent_of_the_mean_size": 13.5, "mean_absolute_difference_in_changes_between_members_as_percent_of_their_mean_size": 65.8}}}]}